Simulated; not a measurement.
{"material": "amorphous Al₆₁Si₂₅Ti₁₄ oxide", "nominal_atomic_percent": {"Al": 22.63, "O": 62.89, "Si": 9.28, "Ti": 5.19}, "how_its_cells_were_made": "The learned potential PET-MAD-S 1.6 cooled 6 melts of about 97 atoms (starting temperature 3300 to 4200 K) at 72 to 92 K/ps, with its pressure corrected to DFT's, to 45% of their starting temperature, and then to 300 K in a few ps. VASP, in r²SCAN+rVV10 without spin, then relaxed each glass's atoms and volume at 0 K. Springs kept the hot anions from pairing. So fast a quench leaves more disorder than a real glass has, and the composition may really crystallise or unmix.", "cell": "Number 4 of 6. One cell's values scatter about the glass's.", "atoms_in_the_cell": {"Al": 22, "O": 61, "Si": 9, "Ti": 5}, "structure": {"method": "A learned potential's quench, last relaxed in r²SCAN+rVV10 by our DFT code.", "cubic_cell_side_angstrom": 10.404, "positions_angstrom": {"Al": [[1.01, 9.4, 1.96], [6.42, 8.47, 4.12], [1.22, 4.81, 1.65], [6.41, 3.27, 6.34], [3.44, 4.95, 3.96], [0.3, 1.83, 2.39], [5.85, 0.01, 6.7], [8.57, 0.24, 3.2], [0.13, 9.58, 8.01], [7.9, 8.24, 1.34], [8.73, 0.49, 0.04], [2.59, 1.74, 0.36], [4.94, 2.19, 8.7], [0.07, 1.96, 8.16], [5.7, 1.03, 4.23], [2.37, 6.71, 0.28], [2.51, 6.18, 7.26], [4.26, 4.1, 0.92], [7.27, 7.5, 7.18], [6.36, 9.58, 9.15], [7.1, 5.91, 10.25], [0.82, 4.52, 6.05]], "O": [[5.7, 4.73, 5.78], [2.38, 7.76, 6.19], [6.44, 3.21, 8.2], [0.63, 6.32, 0.65], [3.78, 3.3, 4.23], [4.05, 2.8, 10.05], [5.77, 1.69, 5.89], [6.35, 9.95, 4.99], [1.85, 8.57, 0.46], [10.18, 4.19, 4.75], [8.1, 3.78, 3.06], [2.02, 9.62, 8.03], [3.99, 7.28, 0.75], [2.76, 4.71, 8.26], [4.08, 6.48, 4.6], [0.28, 3.41, 1.72], [8.6, 6.62, 6.62], [1.58, 1.8, 3.81], [2.8, 7.1, 8.95], [0.15, 6.96, 4.74], [8.57, 6.93, 0.21], [9.46, 1.77, 4.04], [1.59, 2.29, 9.27], [7.06, 9.2, 7.55], [4.16, 0.85, 3.49], [6.66, 6.73, 8.67], [4.58, 5.36, 2.41], [4.94, 8.57, 9.32], [5.77, 0.66, 8.46], [5.29, 5.26, 10.14], [1.34, 0.71, 1.41], [1.92, 8.36, 3.09], [3.05, 2.7, 1.85], [10.31, 10.02, 3.54], [7.98, 3.18, 5.7], [2.15, 10.21, 5.4], [3.67, 2.31, 7.52], [4.42, 6.46, 7.22], [7.79, 4.32, 10.31], [10.16, 8.72, 6.54], [1.95, 5.55, 3.11], [6.32, 7.35, 5.59], [0.04, 0.77, 6.78], [5.76, 3.23, 1.59], [2.66, 4.97, 0.63], [9.12, 1.04, 1.66], [10.28, 8.14, 9.04], [6.54, 6.94, 1.29], [2.36, 5.2, 5.59], [5.17, 8.06, 3.02], [7.02, 1.25, 3.06], [3.49, 0.29, 10.27], [4.33, 9.53, 6.73], [9.9, 0.45, 9.16], [7.51, 9.55, 0.1], [0.61, 6.01, 7.12], [1.12, 3.11, 7.06], [7.59, 1.86, 10.23], [7.77, 8.95, 2.99], [9.12, 3.01, 8.38], [9.82, 8.7, 1.25]], "Si": [[7.78, 3.14, 9.21], [8.89, 3.32, 4.42], [5.01, 6.88, 1.97], [10.08, 7.53, 0.07], [3.17, 2.1, 3.37], [5.13, 6.2, 5.77], [2.79, 9.3, 6.57], [10.07, 7.13, 6.31], [2.45, 3.17, 8.09]], "Ti": [[0.61, 0.59, 5.02], [7.35, 2.7, 1.79], [3.1, 9.16, 9.63], [4.73, 6.66, 9.11], [1.89, 7.1, 4.3]]}}, "density": {"method": "The volume that VASP's r²SCAN+rVV10 gave after the learned potential's quench.", "known_error": "It was 4% from the measured density (root mean square) in 45 oxide glasses and dense films.", "g_per_cm3": 3.04}, "thermal_conductivity": {"method": "Calculated by the harmonic theory of Allen and Feldman, in r²SCAN+rVV10 without spin, by our plane-wave PAW DFT code. That relaxed the cell's atoms again at its volume, to 0.003 eV/Å, and found its force constants by perturbation theory, at 500 eV and Γ. They were interpolated to 4×4×4 wavevectors, with the long-ranged forces of the Born charges. A mode's diffusivity sums its couplings to the others by the heat flux, and we gave that sum's delta function a Gaussian's standard deviation of 1.5 meV, which is four spacings of the lower half of the modes. The modes have Bose–Einstein statistics, and the structure is frozen at every temperature. Anharmonicity, the long free paths of sound waves, any electrons' heat and a film's interfaces are left out.", "known_error": "It usually reads low, and it failed its check on films. For about 55 bulk oxide glasses at room temperature, it gave a median 0.8 of the measured value, and 0.65 to 1.1 for eight in ten. About a quarter of those were measured as diffusivities, which we multiplied by our own heat capacities. For 19 oxide and nitride films the median was 0.8 too, but that range was 0.5 to 1.6, and it predicted the changes between one laboratory's films no better than assuming none. In–Zn and In–Ga–Zn oxides read 0.45 to 0.75, and no oxide of Hf or Zr could be checked. Other temperatures are nearly unchecked, and the cold values can be much lower still, as Si₃N₄'s was at 100 K.", "cautions": ["Some of these results are doubtful; see the notes after them."], "at_300_k_w_per_m_k": 1.19, "along_x_y_and_z_at_300_k_w_per_m_k": [1.25, 1.15, 1.15], "by_temperature_w_per_m_k": {"100 K": 0.483, "150 K": 0.742, "200 K": 0.937, "250 K": 1.08, "300 K": 1.19, "400 K": 1.32, "500 K": 1.4, "600 K": 1.45}, "notes_on_the_results": {"cautions": ["In this cell, halving or doubling the Gaussian changes the value at 100 K by 10%."]}}, "dielectric_response": {"method": "Perturbation theory in r²SCAN+rVV10 by our DFT code, on a shifted 2×2×2 mesh, with the ions' part from the harmonic modes at Γ. One soft mode can dominate that part in a cell.", "known_error": "These weren't themselves checked against measurements. In 356 oxide cells both constants were a median 2% above those of a method in VASP, whose static constant erred by about 25% against measured oxides. That one was 1.6 to 1.8 times too high for five of nine films with much La or Zr, and only 0.4 to 0.6 of the four highest measured constants, those of Nb₂O₅, SrTa₂O₆, LaLuO₃ and a bismuth borate.", "electronic_dielectric_constant": 2.94, "static_dielectric_constant": 8.01, "mean_born_charges_e": {"Al": 2.87, "O": -1.85, "Si": 3.3, "Ti": 3.98}}, "run_times": ["r²SCAN+rVV10 relaxation, perturbation theory with a field and Allen–Feldman sums in our DFT code (97 atoms): 373 s on 16 vCPUs (AMD EPYC)."]}